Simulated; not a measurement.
{"molecule": "TaCl5(thf)", "what": "How pentachloro(tetrahydrofuran)tantalum ionises, takes up an electron and breaks into ions, in the gas", "formula": "C4H8Cl5OTa", "ligands": {"thf": "tetrahydrofuran"}, "about": "Each species is calculated as one molecule in vacuum, in its lowest form found. Molecules are chosen to fill series, and some have never been made.", "series": ["The ions of MCl5(thf), in the gas", "The ions of TaCl5L (L neutral), in the gas", "Ions by the loss of Cl from MCl5(thf), in the gas", "Ions by the loss of Cl from TaCl5L (L neutral), in the gas", "Ions by the loss of thf from MCl5(thf), in the gas", "Ions by the loss of L from TaCl5L (L neutral), in the gas"], "method": {"program": "PySCF 2.15.1, with density fitting. Our own code converges most of its orbitals, by direct minimisation, moves the atoms, and does some of its sums in a faster order.", "structures": "Relaxed in ωB97X-D3(BJ) and def2-TZVP (def2-SVP on C and H past 12 atoms), with core potentials beyond Kr, and with diffuse s and p functions for an anion. Differences of its forces gave the harmonic vibrations. Hirshfeld's charges and spins rest on spherical, spin-restricted Hartree–Fock atoms in their ground configurations, with fractional fillings.", "search": "A neutral's shapes, conformers and spins were searched with the learned potential OrbMol-v2, and then with DFT. Each ion was relaxed in its likely spins, first in def2-SVP, from the neutral's structure, from forms that the potential proposed and, with up to 8 atoms, from stretched and bent ones. It's the lowest form that any start reached, even if its bonds changed. Other isomers weren't searched for, and may lie lower.", "energies": "Differences of single points on those structures, with all electrons and scalar relativity (X2C), in x2c-TZVPPall with diffuse s, p and d functions (on H, x2c-TZVPall with a diffuse s). Each electronic state is the lowest found in ωB97X-D3(BJ), and the other methods start from it. Open shells are unrestricted, and so is a singlet where that was found to lower it. The main method is ωB97M-V, whose VV10 term is added after convergence, and B2GP-PLYP is a double hybrid. Each species has the spin that is lowest in ωB97M-V, unless all three other functionals put another lower. PBE0, and r²SCAN more so, tend to spread a hole or an extra electron too widely, which makes such ions too stable. An anion counts only if it holds its electron, in ωB97M-V and at its own structure, since the energy of one that doesn't depends on the basis.", "shared_terms": "Every method's value includes the same spin–orbit shift, from two-component X2C with Boettger's screening, in a split-valence basis, with 30% exact and 70% non-collinear Slater exchange, whose spin part is scaled where a transition metal's spin would otherwise change. In tests that scaling itself lowered a state by up to 0.14 eV (2% of an ionisation energy), and which states had it isn't recorded. The shift can also miss much of a degenerate level's lowering, which matters most in small radicals of heavy metals. Adiabatic values and thresholds are for 0 K, with the same unscaled zero-point energies. Vertical ones have none. An affinity is positive where the anion lies below the neutral.", "neutrals_whose_search_was_refined_in_PBE0-D3(BJ)_in_dft": ["TaCl5(thf)", "TaCl5", "THF"]}, "checks_against_measurements": ["On 24 measured vertical ionisation energies of transition metals' compounds (d⁰ and d¹⁰ halides and oxides, metallocenes and two carbonyls), ωB97M-V is off by a mean of 0.22 eV (2.3%), which passes the limit of 5% that was set beforehand, as do its trends. It had no case like this one, so this counts as unchecked.", "On 23 measured adiabatic ionisation energies of transition metals' compounds (small oxides, carbonyls, Cp compounds and three monofluorides), ωB97M-V is off by a mean of 0.22 eV (2.9%), which passes the limit of 5% that was set beforehand, as do its trends. It had no case like this one, so this counts as unchecked.", "On 36 measured adiabatic electron affinities of transition metals' compounds (mostly oxides and carbonyls, with only two halides), ωB97M-V is off by a mean of 0.20 eV (9.8%), which passes the limit of 12% that was set beforehand, as do its trends. It had no case like this one, so this counts as unchecked.", "On 14 measured vertical detachment energies (two thirds of them of metal halides' closed-shell anions), ωB97M-V is off by a mean of 0.13 eV (2.7%), but that is too few to judge. It gave no value for 1 more. Its mean signed error is -2.0%, and its largest is 0.22 eV. Its differences between related molecules are 17% off, and 5 of the 5 that are clearly not zero have the right sign. The other methods' mean errors are PBE0-D3(BJ) 11.1% on 14, r²SCAN-D4 15.0% on 14, B2GP-PLYP-D3(BJ) 5.4% on 14, CCSD(T) 1.2% on 14.", "On 16 measured thresholds of dissociative ionisation (of halomethanes, three hydrides and three carbonyls), ωB97M-V is off by a mean of 0.25 eV (2.1%), which passes the limit of 3% that was set beforehand, as do its trends. It had no case like this one, so this counts as unchecked.", "Vertical affinities and the other thresholds have no check of their own."], "check_of_the_search": "120 of these molecules, of up to 25 atoms, were drawn at random and calculated again from other starts, with twice the search. Of 63 main-group ones, 59 kept their ionisation energies and adiabatic affinity within 0.05 eV (about 0.5% of an ionisation energy), and in 1 a value changed by over 0.2 eV or only one search found the ion. Of 57 with a transition metal, 54 kept their ionisation energies and adiabatic affinity within 0.05 eV (about 0.5% of an ionisation energy), and in none a value changed by over 0.2 eV or only one search found the ion.", "check_in_a_second_code": "Psi4 1.11 repeated ωB97M-V's single points for 56 small molecules drawn at random, from its own first guess and with no search for the electronic state. Of 99 adiabatic ionisation energies and affinities, 88 agree within 0.02 eV (about 0.2% of an ionisation energy, or 1% of an affinity), and 9 differ by over 0.1 eV. In 8 of those Psi4's total energies are the higher, as they would be if it stopped in a higher state. The median difference is 0.3 meV. ", "doubts": ["Some of these results are doubtful; see the notes after them."], "ionisation": {"vertical_ionisation_energy": {"eV": {"ωB97M-V": 10.48, "PBE0-D3(BJ)": 9.95, "r²SCAN-D4": 9.63, "B2GP-PLYP-D3(BJ)": 10.12}, "agreement": "They agree on its sign, and span 0.85 eV (8% of ωB97M-V's).", "of_which_eV": {"spin–orbit": 0.0}}, "adiabatic_ionisation_energy": {"eV": {"ωB97M-V": 9.48, "PBE0-D3(BJ)": 9.3, "r²SCAN-D4": 9.25, "B2GP-PLYP-D3(BJ)": 9.43}, "agreement": "They agree on its sign, and span 0.23 eV (2% of ωB97M-V's).", "of_which_eV": {"zero-point": 0.0, "spin–orbit": -0.01}}, "the_ion's_relaxation_from_the_neutral's_structure_in_ωB97M-V_eV": -0.99, "the_orbital_that_is_emptied_in_ωB97M-V": {"percent_on": {"Cl 3p": 100}, "rms_radius_Å": 2.5, "without_that_electron_it_is_a": "doublet"}}, "attachment": {"vertical_electron_affinity": {"eV": {"ωB97M-V": 2.05, "PBE0-D3(BJ)": 1.85, "r²SCAN-D4": 1.69, "B2GP-PLYP-D3(BJ)": 1.77}, "agreement": "They agree on its sign, and span 0.36 eV (18% of ωB97M-V's).", "of_which_eV": {"spin–orbit": 0.1}}, "adiabatic_electron_affinity": {"eV": {"ωB97M-V": 2.37, "PBE0-D3(BJ)": 2.12, "r²SCAN-D4": 1.97, "B2GP-PLYP-D3(BJ)": 2.07}, "agreement": "They agree on its sign, and span 0.40 eV (17% of ωB97M-V's).", "of_which_eV": {"zero-point": 0.04, "spin–orbit": 0.08}}, "anion's_vertical_detachment_energy": {"eV": {"ωB97M-V": 2.63, "PBE0-D3(BJ)": 2.38, "r²SCAN-D4": 2.19, "B2GP-PLYP-D3(BJ)": 2.3}, "agreement": "They agree on its sign, and span 0.44 eV (17% of ωB97M-V's).", "of_which_eV": {"spin–orbit": 0.09}}, "the_ion's_relaxation_from_the_neutral's_structure_in_ωB97M-V_eV": -0.3, "the_extra_electron's_orbital_in_the_relaxed_anion_in_ωB97M-V": {"percent_on": {"Ta 5d": 69, "Cl 3p": 24, "beyond the free atoms' filled and partly filled shells": 7}, "rms_radius_Å": 1.7, "without_that_electron_it_is_a": "singlet"}}, "breaking": {"a_threshold_is": "The least energy that an electron has to bring, for two parts at rest in their lowest forms. An ion can appear later than that, since no barrier or rate of breaking is calculated, and attachment happens only at the molecule's resonances, which aren't calculated either. A negative threshold means that the step gives out energy. To break a bond into neutrals or an ion pair, an electron usually has to excite the molecule first, which can take several eV more than the energy given. Only the breaks that are listed were calculated, and another, such as one within a ligand or the loss of H2 or HX, may need less.", "breaks": [{"parts": [{"species": "TaCl4(thf)", "name": "tetrachloro(tetrahydrofuran)tantalum", "spins": {"TaCl4(thf)": "doublet", "TaCl4(thf)⁺": "singlet", "TaCl4(thf)⁻": "triplet"}, "in_ωB97M-V_eV": {"adiabatic ionisation energy": 6.58, "adiabatic electron affinity": 1.47}}, {"species": "Cl", "name": "chlorine atom", "spins": {"Cl": "doublet", "Cl⁺": "triplet", "Cl⁻": "singlet"}, "in_ωB97M-V_eV": {"adiabatic ionisation energy": 12.99, "adiabatic electron affinity": 3.59}}], "thresholds": [{"bond dissociation energy at 0 K": "TaCl5(thf) → TaCl4(thf) + Cl", "eV": {"ωB97M-V": 3.57, "PBE0-D3(BJ)": 3.7, "r²SCAN-D4": 3.88, "B2GP-PLYP-D3(BJ)": 3.81}, "agreement": "They agree on its sign, and span 0.31 eV (9% of ωB97M-V's).", "of_which_eV": {"zero-point": -0.06, "spin–orbit": -0.09}}, {"dissociative ionisation": "e⁻ + TaCl5(thf) → TaCl4(thf)⁺ + Cl + 2 e⁻", "eV": {"ωB97M-V": 10.15, "PBE0-D3(BJ)": 10.09, "r²SCAN-D4": 10.12, "B2GP-PLYP-D3(BJ)": 10.11}, "agreement": "They agree on its sign, and span 0.06 eV (1% of ωB97M-V's).", "of_which_eV": {"zero-point": -0.03, "spin–orbit": -0.05}, "dissociation_energy_of_TaCl5(thf)⁺_into_these_in_ωB97M-V_eV": 0.67}, {"dissociative ionisation": "e⁻ + TaCl5(thf) → TaCl4(thf) + Cl⁺ + 2 e⁻", "eV": {"ωB97M-V": 16.56, "PBE0-D3(BJ)": 16.67, "r²SCAN-D4": 16.91, "B2GP-PLYP-D3(BJ)": 16.7}, "agreement": "They agree on its sign, and span 0.35 eV (2% of ωB97M-V's).", "of_which_eV": {"zero-point": -0.06, "spin–orbit": -0.07}, "dissociation_energy_of_TaCl5(thf)⁺_into_these_in_ωB97M-V_eV": 7.08}, {"dissociative attachment": "e⁻ + TaCl5(thf) → TaCl4(thf)⁻ + Cl", "eV": {"ωB97M-V": 2.1, "PBE0-D3(BJ)": 2.37, "r²SCAN-D4": 2.61, "B2GP-PLYP-D3(BJ)": 2.55}, "agreement": "They agree on its sign, and span 0.51 eV (24% of ωB97M-V's).", "of_which_eV": {"zero-point": -0.09, "spin–orbit": -0.11}, "dissociation_energy_of_TaCl5(thf)⁻_into_these_in_ωB97M-V_eV": 4.47}, {"dissociative attachment": "e⁻ + TaCl5(thf) → TaCl4(thf) + Cl⁻", "eV": {"ωB97M-V": -0.01, "PBE0-D3(BJ)": 0.18, "r²SCAN-D4": 0.31, "B2GP-PLYP-D3(BJ)": 0.31}, "agreement": "They leave its sign open, as one is within 0.05 eV of zero, and span 0.32 eV.", "of_which_eV": {"zero-point": -0.06, "spin–orbit": -0.05}, "dissociation_energy_of_TaCl5(thf)⁻_into_these_in_ωB97M-V_eV": 2.36}, {"ion pair": "e⁻ + TaCl5(thf) → TaCl4(thf)⁺ + Cl⁻ + e⁻", "eV": {"ωB97M-V": 6.56, "PBE0-D3(BJ)": 6.57, "r²SCAN-D4": 6.55, "B2GP-PLYP-D3(BJ)": 6.61}, "agreement": "They agree on its sign, and span 0.06 eV (1% of ωB97M-V's).", "of_which_eV": {"zero-point": -0.03, "spin–orbit": -0.01}}]}, {"parts": [{"species": "TaCl5", "name": "tantalum pentachloride", "spins": {"TaCl5": "singlet", "TaCl5⁺": "doublet", "TaCl5⁻": "doublet"}, "in_ωB97M-V_eV": {"adiabatic ionisation energy": 10.29, "adiabatic electron affinity": 2.74}}, {"species": "THF", "name": "tetrahydrofuran", "spins": {"THF": "singlet", "THF⁺": "doublet"}, "in_ωB97M-V_eV": {"adiabatic ionisation energy": 9.22}, "notes": ["No form of THF⁻ was found that holds its electron and lies less than 1 eV above THF, in ωB97X-D3(BJ) and without zero-point energy."]}], "thresholds": [{"bond dissociation energy at 0 K": "TaCl5(thf) → TaCl5 + THF", "eV": {"ωB97M-V": 1.16, "PBE0-D3(BJ)": 1.06, "r²SCAN-D4": 1.07, "B2GP-PLYP-D3(BJ)": 1.24}, "agreement": "They agree on its sign, and span 0.18 eV (16% of ωB97M-V's).", "of_which_eV": {"zero-point": -0.08, "spin–orbit": 0.01}}, {"dissociative ionisation": "e⁻ + TaCl5(thf) → TaCl5⁺ + THF + 2 e⁻", "eV": {"ωB97M-V": 11.45, "PBE0-D3(BJ)": 11.18, "r²SCAN-D4": 11.14, "B2GP-PLYP-D3(BJ)": 11.48}, "agreement": "They agree on its sign, and span 0.34 eV (3% of ωB97M-V's).", "of_which_eV": {"zero-point": -0.08, "spin–orbit": 0.0}, "dissociation_energy_of_TaCl5(thf)⁺_into_these_in_ωB97M-V_eV": 1.97}, {"dissociative ionisation": "e⁻ + TaCl5(thf) → TaCl5 + THF⁺ + 2 e⁻", "eV": {"ωB97M-V": 10.38, "PBE0-D3(BJ)": 10.11, "r²SCAN-D4": 9.98, "B2GP-PLYP-D3(BJ)": 10.56}, "agreement": "They agree on its sign, and span 0.58 eV (6% of ωB97M-V's).", "of_which_eV": {"zero-point": -0.17, "spin–orbit": 0.01}, "dissociation_energy_of_TaCl5(thf)⁺_into_these_in_ωB97M-V_eV": 0.9}, {"dissociative attachment": "e⁻ + TaCl5(thf) → TaCl5⁻ + THF", "eV": {"ωB97M-V": -1.58, "PBE0-D3(BJ)": -1.44, "r²SCAN-D4": -1.28, "B2GP-PLYP-D3(BJ)": -1.23}, "agreement": "They agree on its sign, and span 0.35 eV (22% of ωB97M-V's).", "of_which_eV": {"zero-point": -0.11, "spin–orbit": -0.09}, "dissociation_energy_of_TaCl5(thf)⁻_into_these_in_ωB97M-V_eV": 0.79}, {"ion pair": "e⁻ + TaCl5(thf) → TaCl5⁻ + THF⁺ + e⁻", "eV": {"ωB97M-V": 7.64, "PBE0-D3(BJ)": 7.61, "r²SCAN-D4": 7.64, "B2GP-PLYP-D3(BJ)": 8.1}, "agreement": "They agree on its sign, and span 0.49 eV (6% of ωB97M-V's).", "of_which_eV": {"zero-point": -0.2, "spin–orbit": -0.09}}]}], "notes": ["In ωB97M-V the lowest dissociative ionisation here is e⁻ + TaCl5(thf) → TaCl4(thf)⁺ + Cl + 2 e⁻, at 10.15 eV. Another is lower in r²SCAN-D4.", "In ωB97M-V the lowest dissociative attachment here is e⁻ + TaCl5(thf) → TaCl5⁻ + THF, at -1.58 eV. It's the lowest in the other methods too."]}, "structures": [{"species": "TaCl5(thf)", "spin": "singlet", "in_ωB97X-D3(BJ)": {"parts": [{"part": "Ta", "count": 1, "Hirshfeld_charge_e": 0.57}, {"part": "Cl", "count": 4, "distances_Å": {"Ta–Cl": 2.329}, "Hirshfeld_charge_e": -0.18}, {"part": "Cl", "count": 1, "distances_Å": {"Ta–Cl": 2.264}, "Hirshfeld_charge_e": -0.11}, {"part": "thf", "count": 1, "distances_Å": {"Ta–O": 2.219}, "Hirshfeld_charge_e": 0.26}], "angles_degrees": {"Cl–Ta–Cl": [89, 90, 96, 168, 169], "Cl–Ta–O": [84, 180]}, "zero_point_energy_eV": 3.467, "atoms_Å": "Ta 0.000 0.000 0.000; Cl -0.097 -1.709 -1.580; Cl -0.365 1.679 1.573; Cl 2.259 0.149 0.037; Cl -0.159 -1.596 1.693; Cl -0.314 1.560 -1.706; C -4.437 -0.077 -0.805; C -4.440 -0.451 0.678; C -3.078 0.042 1.136; O -2.214 -0.140 -0.030; C -3.018 -0.421 -1.220; H -5.179 -0.632 -1.398; H -4.627 1.000 -0.934; H -5.254 0.020 1.247; H -4.518 -1.543 0.803; H -3.075 1.114 1.379; H -2.635 -0.523 1.965; H -2.890 -1.488 -1.454; H -2.614 0.185 -2.040"}}, {"species": "TaCl5(thf)⁺", "spin": "doublet", "⟨S²⟩_in_ωB97M-V": 0.76, "starts_relaxed": {"by the learned potential": 20, "by DFT": 3}, "in_ωB97X-D3(BJ)": {"parts": [{"part": "Ta", "count": 1, "Hirshfeld_charge_e": 0.6, "Hirshfeld_spin": 0.01}, {"part": "Cl", "count": 2, "distances_Å": {"Ta–Cl": 2.247}, "Hirshfeld_charge_e": -0.03, "Hirshfeld_spin": 0.0}, {"part": "Cl", "count": 2, "distances_Å": {"Ta–Cl": 2.449}, "Hirshfeld_charge_e": 0.05, "Hirshfeld_spin": 0.49}, {"part": "Cl", "count": 1, "distances_Å": {"Ta–Cl": 2.235}, "Hirshfeld_charge_e": -0.02, "Hirshfeld_spin": 0.0}, {"part": "thf", "count": 1, "distances_Å": {"Ta–O": 2.162}, "Hirshfeld_charge_e": 0.37, "Hirshfeld_spin": 0.0}], "angles_degrees": {"Cl–Ta–Cl": [62, 92, 93, 94, 96, 97, 107, 155], "Cl–Ta–O": [83, 86, 87, 175]}, "zero_point_energy_eV": 3.467, "atoms_Å": "Ta 0.000 0.000 0.000; Cl -0.089 -1.431 -1.730; Cl -0.354 2.135 1.146; Cl 2.221 0.252 -0.001; Cl -0.118 -1.220 1.883; Cl -0.332 1.997 -1.395; C -4.385 0.192 -0.828; C -4.422 -0.227 0.642; C -3.051 0.189 1.133; O -2.162 -0.046 -0.032; C -2.989 -0.214 -1.256; H -5.148 -0.307 -1.441; H -4.522 1.280 -0.929; H -5.218 0.269 1.214; H -4.554 -1.316 0.739; H -2.991 1.261 1.366; H -2.655 -0.402 1.966; H -2.914 -1.274 -1.533; H -2.547 0.413 -2.040"}}, {"species": "TaCl5(thf)⁻", "spin": "doublet", "⟨S²⟩_in_ωB97M-V": 0.75, "starts_relaxed": {"by the learned potential": 20, "by DFT": 3}, "in_ωB97X-D3(BJ)": {"parts": [{"part": "Ta", "count": 1, "Hirshfeld_charge_e": 0.4, "Hirshfeld_spin": 0.76}, {"part": "Cl", "count": 4, "distances_Å": {"Ta–Cl": 2.402}, "Hirshfeld_charge_e": -0.29, "Hirshfeld_spin": 0.02}, {"part": "Cl", "count": 1, "distances_Å": {"Ta–Cl": 2.358}, "Hirshfeld_charge_e": -0.3, "Hirshfeld_spin": 0.07}, {"part": "thf", "count": 1, "distances_Å": {"Ta–O": 2.215}, "Hirshfeld_charge_e": 0.11, "Hirshfeld_spin": 0.03}], "angles_degrees": {"Cl–Ta–Cl": [88, 89, 91, 94, 95, 96, 169, 172], "Cl–Ta–O": [84, 85, 86, 180]}, "zero_point_energy_eV": 3.425, "atoms_Å": "Ta 0.000 0.000 0.000; Cl 0.118 -2.074 1.207; Cl -0.531 1.912 -1.353; Cl 2.089 0.809 0.739; Cl -1.221 1.028 1.808; Cl 0.932 -1.128 -1.918; C -3.844 -1.183 -2.031; C -3.991 -1.944 -0.709; C -3.022 -1.200 0.198; O -1.961 -0.768 -0.687; C -2.347 -0.904 -2.076; H -4.182 -1.756 -2.908; H -4.411 -0.239 -1.994; H -5.017 -1.938 -0.311; H -3.674 -2.993 -0.832; H -3.466 -0.301 0.652; H -2.561 -1.809 0.986; H -1.769 -1.738 -2.501; H -2.063 0.025 -2.588"}}], "notes_on_the_results": {"doubts": ["ωB97M-V lies 0.36 eV outside the other functionals' range for the vertical ionisation energy, so the main value is unsure. In smaller compounds of transition metals where it did so, CCSD(T) usually lay towards the others."]}, "run_times": ["ωB97X-D3(BJ) relaxations of a neutral species, with its vibrations, and its single points in four functionals and with spin–orbit coupling, and its ions at that structure, its Hartree–Fock orbitals and its dipole in small fields, in PySCF, 2 runs (18 to 19 atoms): 2,476 to 3,729 s each on 16 vCPUs (AMD EPYC).", "search over the ions' shapes, conformers and spins, with the learned potential OrbMol-v2, 4 runs (6 to 19 atoms): 26 to 127 s each on 4 vCPUs (AMD EPYC).", "ωB97X-D3(BJ) relaxations of a cation, with its vibrations, and its single points in four functionals and with spin–orbit coupling, in PySCF, 2 runs (18 to 19 atoms): 1,000 to 2,072 s each on 16 vCPUs (AMD EPYC).", "ωB97X-D3(BJ) relaxations of an anion, with its vibrations, and its single points in four functionals and with spin–orbit coupling, in PySCF, 2 runs (18 to 19 atoms): 2,797 to 3,012 s each on 16 vCPUs (AMD EPYC, Intel Xeon).", "search over shapes, conformers and spins, with the learned potential OrbMol-v2 (18 atoms): 91 s on 4 vCPUs (AMD EPYC).", "ωB97X-D3(BJ) relaxations of a neutral species, with its vibrations, and its single points in four functionals and with spin–orbit coupling, and its ions at that structure, its Hartree–Fock orbitals and its dipole in small fields, in PySCF, 2 runs (1 to 13 atoms): 20 to 278 s each on 4 vCPUs (AMD EPYC).", "ωB97X-D3(BJ) relaxations of a cation, with its vibrations, and its single points in four functionals and with spin–orbit coupling, in PySCF, 2 runs (1 to 13 atoms): 14 to 252 s each on 4 vCPUs (AMD EPYC).", "ωB97X-D3(BJ) relaxations of an anion, with its vibrations, and its single points in four functionals and with spin–orbit coupling, in PySCF (1 atoms): 13 s on 4 vCPUs (AMD EPYC).", "ωB97X-D3(BJ) relaxations of a neutral species, with its vibrations, and its single points in four functionals and with spin–orbit coupling, and its ions at that structure, its Hartree–Fock orbitals and its dipole in small fields, in PySCF (6 atoms): 1,146 s on 8 vCPUs (AMD EPYC).", "ωB97X-D3(BJ) relaxations of a cation, with its vibrations, and its single points in four functionals and with spin–orbit coupling, in PySCF (6 atoms): 1,371 s on 8 vCPUs (AMD EPYC).", "ωB97X-D3(BJ) relaxations of an anion, with its vibrations, and its single points in four functionals and with spin–orbit coupling, in PySCF (6 atoms): 1,270 s on 8 vCPUs (AMD EPYC).", "ωB97X-D3(BJ) relaxations of an anion, in PySCF (13 atoms): 40 s on 4 vCPUs (Intel Xeon)."]}